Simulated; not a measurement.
{"material": "amorphous Fe₇₄B₁₆Zr₁₀", "nominal_atomic_percent": {"B": 16.0, "Fe": 74.0, "Zr": 10.0}, "how_its_cells_were_made": "The learned potential PET-OMat-S 1.0 cooled 4 melts of about 100 atoms (starting temperature 3200 to 3500 K) at 88 to 97 K/ps, with its pressure corrected to DFT's, to 45% of their starting temperature, and then to 300 K in a few ps. VASP, in r²SCAN at one k-point, with collinear spin from a ferromagnetic start, then relaxed each glass's atoms and volume at 0 K. So fast a quench leaves more disorder than a real glass has, and the composition may really crystallise or unmix.", "cell": "Number 1 of 4. One cell's values scatter about the glass's.", "atoms_in_the_cell": {"B": 16, "Fe": 74, "Zr": 10}, "structure": {"method": "A learned potential's quench, relaxed in r²SCAN by VASP.", "cubic_cell_side_angstrom": 10.586, "positions_angstrom": {"B": [[7.94, 6.28, 0.94], [1.63, 0.76, 9.86], [6.37, 9.28, 10.15], [3.5, 7.5, 5.23], [1.0, 7.39, 3.48], [3.59, 2.48, 5.99], [8.12, 6.17, 9.69], [1.79, 9.65, 6.95], [9.65, 3.31, 0.01], [8.83, 0.94, 1.82], [7.44, 1.86, 2.33], [3.04, 4.35, 3.77], [6.13, 4.9, 3.6], [3.45, 7.14, 9.06], [0.14, 5.1, 5.38], [1.62, 4.49, 9.13]], "Fe": [[7.56, 8.27, 0.82], [10.51, 7.16, 5.43], [3.17, 7.61, 3.01], [0.67, 9.39, 10.51], [2.16, 5.56, 2.38], [10.39, 1.32, 0.47], [3.5, 4.74, 6.05], [6.32, 10.06, 8.09], [3.45, 5.2, 8.42], [2.18, 3.18, 7.46], [9.55, 7.54, 10.4], [10.05, 8.94, 3.9], [8.59, 6.2, 7.5], [5.31, 3.67, 10.15], [3.82, 9.25, 6.47], [2.0, 1.53, 1.19], [1.07, 3.97, 0.52], [1.99, 6.07, 4.81], [9.99, 4.96, 9.22], [6.69, 1.93, 8.52], [4.52, 5.97, 4.29], [1.46, 3.5, 5.24], [5.05, 8.52, 4.3], [9.02, 2.44, 8.74], [1.98, 0.94, 5.93], [2.34, 8.99, 8.83], [0.53, 0.35, 8.17], [4.8, 3.34, 4.35], [8.05, 5.05, 2.77], [7.43, 7.97, 8.79], [6.15, 10.06, 5.67], [4.89, 3.47, 7.56], [7.28, 3.18, 4.15], [1.35, 6.61, 9.56], [1.17, 3.44, 2.79], [1.39, 9.22, 2.28], [7.71, 4.37, 0.14], [7.99, 2.95, 6.47], [6.29, 4.75, 5.88], [9.49, 9.59, 1.7], [5.98, 1.84, 6.09], [0.74, 7.21, 1.38], [0.71, 2.53, 9.21], [9.82, 5.33, 0.97], [1.86, 8.88, 4.87], [5.72, 1.27, 3.39], [8.6, 5.38, 5.16], [3.08, 5.3, 0.12], [3.03, 2.88, 9.84], [5.2, 8.85, 1.36], [7.11, 4.55, 8.35], [2.46, 7.37, 7.07], [9.25, 3.01, 2.11], [6.26, 6.75, 2.31], [4.54, 5.19, 2.07], [4.6, 8.92, 9.3], [10.33, 1.82, 6.41], [8.97, 7.24, 2.64], [7.81, 2.11, 0.25], [10.5, 5.44, 3.37], [6.21, 3.46, 1.92], [9.95, 4.06, 7.0], [2.87, 2.12, 3.87], [1.14, 5.49, 7.23], [10.48, 10.03, 5.93], [4.19, 0.63, 5.19], [7.21, 8.91, 3.32], [8.38, 0.47, 7.16], [3.66, 3.07, 1.74], [9.7, 3.3, 4.52], [3.1, 7.78, 0.55], [7.06, 10.48, 1.64], [6.83, 6.79, 4.55], [3.06, 10.2, 0.18]], "Zr": [[8.28, 0.69, 4.39], [5.35, 7.01, 7.03], [3.66, 0.85, 8.06], [10.47, 8.21, 7.96], [5.63, 6.42, 10.27], [5.29, 1.0, 0.21], [8.6, 10.34, 9.76], [3.6, 10.43, 2.79], [0.51, 0.92, 3.51], [8.16, 8.48, 5.96]]}}, "density": {"method": "The volume that VASP's r²SCAN gave after the learned potential's quench.", "known_error": "Against 31 measured amorphous metals it was 3% high on average, and its root-mean-square error in a change was 9%.", "g_per_cm3": 7.3}}